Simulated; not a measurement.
{"formula": "ZnGeTeO6", "space_group": "P312", "property": "Bader charges", "method": {"name": "r²SCAN, with Bader's analysis of the density", "program": "our DFT code", "known_error": "In our tests on over 100 crystals, our DFT code's and VASP's mean charges of an element differed by 0.01 e in the median, and by about 0.3 e at most, in perchlorates, where our DFT code's match a calculation with all the electrons."}, "notes": ["A Bader charge is not an oxidation state: in a salt it's usually smaller, and in an alloy it also counts how the atoms share the space.", "Our own script averages the atoms' charges, and gives any maximum of the density on a bond between two like atoms of a non-metal or metalloid to those atoms.", "The values leave out spin–orbit coupling.", "The remaining notes are on the crystal's structure and ground state.", "The gap in r²SCAN is typically 20 to 30% too narrow, by our tests."], "structure": {"cell": {"a": 4.981, "c": 4.516}, "sites": [["Zn", "1a", 0, 0, 0], ["Ge", "1d", "1/3", "2/3", 0.5], ["Te", "1f", "2/3", "1/3", 0.5], ["O", "6l", 0.0047, 0.3598, 0.7306]], "relaxed_in": "r²SCAN", "starting_structure": "a calculated one, made by putting other elements into a structure from the Materials Project or the Crystallography Open Database and relaxing it with the learned potential PET-OMat"}, "values": {"mean_charges_e": {"Zn": 1.47, "Ge": 2.54, "Te": 3.43, "O": -1.24}, "mean_basin_volumes_Å3": {"Zn": 9.3, "Ge": 6.0, "Te": 8.4, "O": 12.2}}, "ground_state": {"method": "r²SCAN", "program": "our DFT code", "energy_above_hull_meV_per_atom": 9, "magnetic_order": "none"}, "run_times": {"this_property": ["Our DFT code, r²SCAN single point with Bader charges (9 atoms, 8×8×8 k-mesh): 18 s on 4 vCPUs (AMD EPYC)."]}}